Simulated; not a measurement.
{"formula": "NaBS4O14", "space_group": "P2_1/c", "property": "relaxed structure and formation energy", "method": {"name": "r²SCAN", "program": "dft", "known_error": "On oxides and halides in our tests, it missed measured formation enthalpies by 0.07 eV per atom and volumes by 1% on average. Its competing phases and elements may have used any of our builds. Put on one zero, their energies agreed within 0.13 meV per atom in nine of ten, but about one magnetic run in fifty ended in another state."}, "notes": ["The hull is built from a list of measured and predicted phases of these elements, in the same method. Most of those were relaxed by a learned potential and then loosely by DFT, which in a few left the potential's cell as it was.", "A label such as S1 counts that element's sites, in the structure's order.", "Our list of phases has no other structure of this formula, so none was compared.", "The gap in r²SCAN is typically 20 to 30% too narrow, by our tests."], "values": {"formation_energy_eV_per_atom": -1.522, "energy_above_hull_meV_per_atom": 0, "cohesive_energy_eV_per_atom": 4.46, "band_gap_eV": 6.6, "gap_is_direct": false, "least_direct_gap_eV": 6.61, "density_g_per_cm3": 2.25, "volume_Å3_per_atom": 14.27, "magnetic_order": "none", "dimensions_of_bonding": 3, "is_polar": false, "nearest_neighbours_Å": {"S–O": 1.41, "B–O": 1.46, "Na–O": 2.34}, "neighbours": {"Na": "7 O at 2.34 to 2.69 Å", "B": "4 O (2 at 1.46, 1 at 1.47 and 1 at 1.49 Å)", "S1, S2, S3 and S4": "4 O at 1.41 to 1.65 Å", "O1, O2, O7, O10 and O13": "1 S at 1.42 Å and 1 Na at 2.41 to 2.69 Å", "O3 and O14": "2 S at 1.63 to 1.65 Å (119 to 122° apart)", "O4 and O6": "1 S at 1.41 to 1.42 Å and 1 Na at 2.34 to 2.38 Å", "O5, O8, O9 and O12": "1 B at 1.46 to 1.49 Å and 1 S at 1.53 to 1.54 Å (B–O–S 120 to 126°)", "O11": "1 S at 1.42 Å"}, "lowest_mixture_of_other_formulas": [{"formula": "NaBS2O8", "space_group": "P2/c", "share_of_atoms": 0.6, "formation_energy_eV_per_atom": -1.764, "structure_is_from": "the Materials Project"}, {"formula": "SO3", "space_group": "P2_1/c", "share_of_atoms": 0.4, "formation_energy_eV_per_atom": -1.117, "structure_is_from": "the Materials Project"}], "energy_above_that_mixture_meV_per_atom": -16}, "structure": {"cell": {"a": 10.998, "b": 8.654, "c": 12.754, "beta": 109.86}, "sites": [["Na", "4e", 0.1989, 0.2327, 0.0737], ["B", "4e", 0.2598, 0.727, 0.3319], ["S", "4e", 0.0813, 0.611, 0.6749], ["S", "4e", 0.1181, 0.5962, 0.9075], ["S", "4e", 0.3032, 0.0769, 0.8509], ["S", "4e", 0.4521, 0.6262, 0.2696], ["O", "4e", 0.0445, 0.1445, 0.8995], ["O", "4e", 0.0379, 0.7219, 0.9144], ["O", "4e", 0.0613, 0.5241, 0.7818], ["O", "4e", 0.1344, 0.0333, 0.4784], ["O", "4e", 0.1477, 0.7378, 0.2261], ["O", "4e", 0.1655, 0.514, 0.641], ["O", "4e", 0.2254, 0.1257, 0.7424], ["O", "4e", 0.2514, 0.6523, 0.9091], ["O", "4e", 0.2538, 0.5762, 0.3821], ["O", "4e", 0.3325, 0.179, 0.943], ["O", "4e", 0.3814, 0.5905, 0.1569], ["O", "4e", 0.3839, 0.7507, 0.3159], ["O", "4e", 0.4143, 0.1614, 0.1956], ["O", "4e", 0.4443, 0.023, 0.8475]], "relaxed_in": "r²SCAN", "before_relaxation": {"source": "a calculated one from the Materials Project", "space_group": "P2_1/c", "cell": {"a": 11.247, "b": 8.771, "c": 13.071, "beta": 110.03}, "sites": [["Na", "4e", 0.2007, 0.2323, 0.0747], ["B", "4e", 0.2608, 0.7237, 0.331], ["S", "4e", 0.0845, 0.6141, 0.6764], ["S", "4e", 0.1227, 0.5978, 0.9066], ["S", "4e", 0.3046, 0.0793, 0.8517], ["S", "4e", 0.4506, 0.6228, 0.2697], ["O", "4e", 0.0394, 0.148, 0.8967], ["O", "4e", 0.0422, 0.72, 0.9149], ["O", "4e", 0.0652, 0.5269, 0.7822], ["O", "4e", 0.1416, 0.032, 0.4755], ["O", "4e", 0.15, 0.7351, 0.2267], ["O", "4e", 0.167, 0.5169, 0.6434], ["O", "4e", 0.2283, 0.1319, 0.7461], ["O", "4e", 0.2535, 0.6567, 0.9078], ["O", "4e", 0.2542, 0.5737, 0.3799], ["O", "4e", 0.3344, 0.1772, 0.9442], ["O", "4e", 0.3812, 0.5859, 0.1591], ["O", "4e", 0.383, 0.7471, 0.3148], ["O", "4e", 0.418, 0.158, 0.1957], ["O", "4e", 0.4439, 0.0255, 0.8479]]}}, "notes_on_the_results": {"notes": ["DFT reaches this structure both by itself and after a learned potential has taken the relaxation's first steps. No distortion of lower symmetry was looked for, except any that an order of spins or orbitals brings, so the crystal may be unstable against one.", "Through its 7 O, Na shares corners with 7 S. Through its 4 O, B shares corners with 4 S. Through their 4 O, S1 to S3 each share corners with 2 Na, 1 B and 1 S (S–O–S 119 to 122°). Through its 4 O, S4 shares corners with 1 Na, 1 B and 1 S (S–O–S 119°).", "The formation energy is relative to bcc Na, α-rhombohedral B, orthorhombic S₈ and O₂ molecules.", "The relaxed crystal is itself among the listed phases, one from the Materials Project, and the Materials Project or the COD lists a sample in its space group.", "No moments survive from a start with parallel spins.", "The band gap is indirect, from the zone-boundary point k = (0.5, 0, 0) to Γ. The least direct gap lies at Γ. Here k is in the reciprocal axes of the conventional cell."]}, "run_times": {"relaxation_and_ground_state": ["The learned potential PET-MAD, first guess at the structure, which DFT may not use (80 atoms): 33 s on 4 vCPUs (AMD EPYC).", "r²SCAN single point, 3 runs (80 atoms): from 25 s (36 k-points) to 26 s (12 k-points, spin-polarised) on 16 vCPUs (AMD EPYC), summing to 77 s.", "r²SCAN relaxation, 2 runs (80 atoms): 21 s (9 k-points, 8 steps) and 41 s (12 k-points, 9 steps) on 16 vCPUs (AMD EPYC).", "r²SCAN single point with band energies, 2 runs (80 atoms, 12 k-points): 29 s (bands at 15 k-points) and 47 s (bands at 36 k-points) on 16 vCPUs (AMD EPYC).", "Together these used 60 vCPU-minutes."]}}